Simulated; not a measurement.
{"formula": "K2NaTlF6", "space_group": "Fm-3m", "property": "Seebeck coefficient against doping and temperature", "of": {"carriers": "holes"}, "method": {"name": "Boltzmann equation at a constant relaxation time, on HSE06's bands with spin–orbit coupling, as our own script fitted them to its levels and r²SCAN's", "program": "The DFT code and BoltzTraP2 26.3.1", "known_error": "In our only tests with gaps over 1 eV in r²SCAN, on three oxides and TiCoSb, whose gaps reach 2.2 eV, it fell short of all 14 measured coefficients, typically by a third."}, "notes": ["BoltzTraP2 interpolated the bands from 45 k-points that symmetry leaves distinct, and misses further points near the edges by about 2 meV.", "Each mass is that of one parabolic band with as many holes and the same conductivity or Seebeck coefficient.", "While one sign of carrier conducts, the coefficient depends on how the relaxation time changes with energy, and not on its length. The second set of values has scattering in proportion to the density of states, which in doped crystals missed measurements by more, nearly always falling short, and sometimes had the wrong sign.", "Doping only moves the Fermi level in the static crystal's bands, which is crude at 10²¹ per cm³. Phonon drag and polarons are left out, and whether the crystal can be so doped or so heated isn't calculated.", "The remaining notes are on the crystal's structure and ground state.", "A real form can lie above another if it is made at high pressure or temperature. DFT can also misrank two forms, as r²SCAN puts rutile above anatase, and hcp Co above bcc.", "The gap of a halide in r²SCAN is typically 25 to 35% too narrow, by our tests."], "caution": "Some of these results are doubtful; see the notes after them.", "structure": {"cell": {"a": 8.694}, "sites": [["K", "8c", 0.25, 0.25, 0.25], ["Na", "4a", 0, 0, 0], ["Tl", "4b", 0.5, 0.5, 0.5], ["F", "24e", 0.2525, 0, 0]], "relaxed_in": "r²SCAN", "starting_structure": "a calculated one from the Materials Project"}, "values": {"net_doping_per_cm3": [1e+18, 1e+19, 1e+20, 1e+21], "seebeck_coefficient_microvolt_per_K": {"300 K": [860, 662, 464, 265], "600 K": [911, 713, 514, 315], "900 K": [926, 727, 529, 329]}, "seebeck_coefficient_with_scattering_by_density_of_states_microvolt_per_K": {"300 K": [942, 745, 547, 353], "600 K": [978, 780, 581, 380], "900 K": [972, 774, 575, 374]}, "conductivity_over_relaxation_time_1e18_per_ohm_m_s": {"300 K": [0.0022, 0.022, 0.22, 2.1], "600 K": [0.0019, 0.019, 0.19, 1.9], "900 K": [0.0019, 0.019, 0.19, 1.9]}, "fermi_level_below_the_valence_band_top_eV": {"300 K": [-0.21, -0.15, -0.09, -0.03], "600 K": [-0.46, -0.34, -0.22, -0.1], "900 K": [-0.71, -0.53, -0.35, -0.17]}, "conductivity_mass_in_electron_masses": {"300 K": [13, 13, 13, 13], "600 K": [15, 15, 15, 15], "900 K": [15, 15, 15, 15]}, "seebeck_mass_in_electron_masses": {"300 K": [17, 17, 17, 17], "600 K": [13, 13, 13, 12], "900 K": [9.5, 9.5, 9.5, 9.2]}, "highest_power_factor_over_relaxation_time_1e10_W_per_m_K2_s": {"300 K": 15, "600 K": 19, "900 K": 21}, "doping_at_that_power_factor_per_cm3": {"300 K": 1e+21, "600 K": 1e+21, "900 K": 1e+21}, "seebeck_coefficient_at_that_power_factor_microvolt_per_K": {"300 K": 265, "600 K": 315, "900 K": 329}, "gap_of_these_bands_eV": 5.68}, "ground_state": {"method": "r²SCAN", "program": "dft", "energy_above_hull_meV_per_atom": 21, "magnetic_order": "none"}, "notes_on_the_results": {"notes": ["The holes are so heavy that they may hop rather than move in bands, which the calculation assumes.", "The bands are r²SCAN's, corrected by a fit to HSE06's own levels at 45 k-points. Near the edges the fit misses a point that is left out of it by about 1 meV, on average.", "The bands have a gap of 5.68 eV, against a gap of 4.40 eV in r²SCAN with spin–orbit coupling.", "Within 0.3 eV of their top, the valence bands have maxima at Γ (one valley, shared by 2 bands).", "The highest power factor is sought among the dopings of 10¹⁷ to 10²¹ per cm³ that give the coefficient the carriers' own sign, and leave the Fermi level within 0.5 eV of the gap. At 300, 600 and 900 K it is still rising at one of those limits.", "The remaining notes are on the crystal's structure and ground state.", "Another structure of this formula, one from Alexandria in space group P2_1/c, lies 21 meV per atom below the crystal."]}, "run_times": {"this_property": ["r²SCAN+SOC single point with band energies, 3 runs (10 atoms, 4×4×4 k-mesh): from 8 s (bands at 2 k-points) to 16 s (bands at 16 k-points) on 4 vCPUs (AMD EPYC), summing to 36 s.", "r²SCAN+SOC single point with band energies (10 atoms, 4×4×4 k-mesh, bands at 55 k-points): 13 s on 16 vCPUs (AMD EPYC).", "Gaussian-process model of a hybrid's correction to the bands, 3 runs: 1 to 2 s each on 4 vCPUs (Intel Xeon), summing to 4 s.", "HSE06+SOC single point with band energies, 2 runs (10 atoms, 3×3×3 k-mesh, light settings): 38 s (bands at 16 k-points) and 65 s (bands at 25 k-points) on 16 vCPUs (AMD EPYC).", "BoltzTraP2, band interpolation and Boltzmann transport (10 atoms, 12 bands, 45 irreducible k-points): 6 s on 4 vCPUs (Intel Xeon).", "BoltzTraP2, band interpolation and search for valleys (10 atoms, 12 bands, 45 irreducible k-points): 4 s on 4 vCPUs (AMD EPYC).", "Together these used 34 vCPU-minutes."]}}